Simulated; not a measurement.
{"formula": "CuGa", "space_group": "P6/mmm", "property": "relaxed structure and formation energy", "method": {"name": "r²SCAN", "program": "dft", "known_error": "On alloys and other crystals with few anions or none in our tests, it missed measured formation enthalpies by 0.05 eV per atom and volumes by 1.5% on average. Its competing phases and elements may have used any of our builds. Put on one zero, their energies agreed within 0.13 meV per atom in nine of ten, but about one magnetic run in fifty ended in another state."}, "notes": ["A learned potential took the relaxation's first steps, and DFT finished it. No distortion of lower symmetry was looked for, except any that an order of spins or orbitals brings, so the crystal may be unstable against one.", "The hull is built from a list of measured and predicted phases of these elements, in the same method. Most of those were relaxed by a learned potential and then loosely by DFT, which in a few left the potential's cell as it was.", "In our tests the cohesive energies of 22 transition metals missed by 0.4 eV per atom on average, and a compound carries its elements' errors in proportion.", "The states at the Fermi level are averaged over about 0.1 eV.", "A label such as Ga1 counts that element's sites, in the structure's order.", "The formation energy is relative to fcc Cu and α-Ga."], "caution": "Some of these results are doubtful; see the notes after them.", "structure": {"cell": {"a": 5.004, "c": 4.163}, "sites": [["Cu", "3f", 0.5, 0, 0], ["Ga", "1a", 0, 0, 0], ["Ga", "2d", "1/3", "2/3", 0.5]], "relaxed_in": "r²SCAN", "before_relaxation": {"source": "a calculated one from the Open Quantum Materials Database", "space_group": "P6/mmm", "cell": {"a": 5.061, "c": 4.18}, "sites": [["Cu", "3f", 0.5, 0, 0], ["Ga", "1a", 0, 0, 0], ["Ga", "2d", "1/3", "2/3", 0.5]]}}, "values": {"formation_energy_eV_per_atom": -0.091, "energy_above_hull_meV_per_atom": 25, "cohesive_energy_eV_per_atom": 3.46, "band_gap_eV": 0.0, "states_at_fermi_level_per_eV_per_atom": 0.31, "unenhanced_sommerfeld_coefficient_mJ_per_K2_per_mol_of_atoms": 0.74, "density_g_per_cm3": 7.35, "volume_Å3_per_atom": 15.05, "magnetic_order": "none", "dimensions_of_bonding": 3, "is_polar": false, "nearest_neighbours_Å": {"Cu–Cu": 2.5, "Cu–Ga": 2.5}, "neighbours": {"Cu": "4 Cu at 2.50 Å and 6 Ga (2 at 2.50 and 4 at 2.53 Å)", "Ga1": "6 Cu at 2.50 Å", "Ga2": "6 Cu at 2.53 Å and 3 Ga at 2.89 Å"}, "lowest_mixture_of_other_formulas": [{"formula": "Cu10Ga7", "space_group": "C2/m", "share_of_atoms": 0.654, "formation_energy_eV_per_atom": -0.121, "structure_is_by_analogy": true}, {"formula": "CuGa2", "space_group": "Fm-3m", "share_of_atoms": 0.346, "formation_energy_eV_per_atom": -0.099, "structure_is_by_analogy": true}], "energy_above_that_mixture_meV_per_atom": 23}, "notes_on_the_results": {"notes": ["The crystal lies 25 meV per atom above another structure of this formula, one from our own calculations in space group C2/m. That structure has a formation energy of −0.116 eV per atom and 14.1 Å³ per atom, and is listed with 8 atoms in its primitive cell. On its own mesh of k-points, that structure's gap is zero in r²SCAN.", "The CuGa₂ in the mixture lies 21 meV per atom below a measured form, which is in space group P4/mmm (COD 1524302).", "No lower state came from starting with parallel spins."]}, "run_times": {"relaxation_and_ground_state": ["The learned potential PET-MAD, first guess at the structure, which DFT may not use (6 atoms): 14 s on 4 vCPUs (AMD EPYC).", "r²SCAN single point, 5 runs (6 atoms): from 4 s (441 k-points, light settings) to 8 s (1,200 k-points) on 4 vCPUs (AMD EPYC), summing to 30 s.", "r²SCAN relaxation (6 atoms, 576 k-points, 5 steps): 9 s on 4 vCPUs (AMD EPYC).", "r²SCAN relaxation (6 atoms, 1,200 k-points, 4 steps): 6 s on 16 vCPUs (AMD EPYC).", "r²SCAN single point with band energies (6 atoms, 640 k-points, bands at 209 k-points): 10 s on 4 vCPUs (AMD EPYC).", "Together these used 5.8 vCPU-minutes."]}}